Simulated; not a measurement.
{"formula": "MgNiO2", "space_group": "R-3m", "property": "dielectric response", "method": {"name": "r²SCAN+U (U = 2.4 eV on Ni) finite displacements for the vibrations and the Born charges, by forces and Berry phases, and HSE06 perturbation theory for the electronic permittivity, at 0 K, in its magnetic order", "program": "dft", "known_error": "In our tests of this method on magnetic insulators in which HSE06 gave a value, most of them with a U, the electronic permittivity was typically 5% from the measured one (12 crystals, whose mean errors reached 10%), and the static one typically 7% (15, many measured at room temperature, whose mean errors reached 21%)."}, "notes": ["Perturbation theory here doesn't take r²SCAN with spin, so the electronic permittivity is HSE06's, on the same structure.", "The indices and the reflectance, at normal incidence, hold well below the gap and above the vibrations, and the polarisability is by Clausius and Mossotti's relation. A single permittivity is a mean over directions, and the single index and the reflectance follow from the mean electronic permittivity. The principal indices are listed lowest first, and the birefringence is their spread.", "Tensors have x along a and y in the plane of a and b, and a Born tensor is that of the atom at its site's listed position, with a row for each direction of the field.", "The listed frequencies are harmonic, at Γ and transverse, with each degenerate set given once. Stability away from Γ wasn't calculated.", "The remaining notes are on the crystal's structure and ground state.", "In our tests on oxides of divalent Mn or Ni, the gap in r²SCAN with a U was mostly too narrow, by up to 1.8 eV.", "r²SCAN+U can choose the wrong magnetic order, or give one to a crystal that really has none."], "values": {"static_permittivity": 10.4, "electronic_permittivity": 3.77, "ionic_permittivity": 6.63, "refractive_index": 1.94, "principal_refractive_indices": [1.923, 1.952, 1.952], "birefringence": 0.029, "reflectance_below_the_gap": 0.103, "electronic_polarisability_Å3_per_formula_unit": 4.23, "static_permittivity_tensor": [[10.1, 0, 0], [0, 10.1, 0], [0, 0, 11.0]], "electronic_permittivity_tensor": [[3.81, 0, 0], [0, 3.81, 0], [0, 0, 3.7]], "born_charges_e": [{"site": "Mg", "mean": 2.19, "tensor": [[2.04, 0, 0], [0, 2.04, 0], [0, 0, 2.48]]}, {"site": "Ni", "mean": 1.92, "tensor": [[2.07, 0, 0], [0, 2.07, 0], [0, 0, 1.62]]}, {"site": "O", "mean": -2.05}], "infrared_active_frequencies_cm-1": [241, 369, 405, 433], "permittivity_that_each_adds": [0.05, 1.69, 4.17, 0.73], "other_optical_frequencies_cm-1": [368, 569], "highest_polar_longitudinal_frequency_cm-1": 674}, "structure": {"cell": {"a": 2.976, "c": 14.412}, "sites": [["Mg", "3a", 0, 0, 0], ["Ni", "3b", 0, 0, 0.5], ["O", "6c", 0, 0, 0.251]], "relaxed_in": "r²SCAN+U (U = 2.4 eV on Ni)", "starting_structure": "a calculated one from the Open Quantum Materials Database"}, "ground_state": {"method": "r²SCAN+U", "program": "dft", "energy_above_hull_meV_per_atom": 10, "magnetic_order": "antiferromagnetic"}, "notes_on_the_results": {"notes": ["Of the 6.63 that the ions add to the mean permittivity, 4.17 comes from the vibration at 405 cm⁻¹ (kinetic energy 66% O and 27% Mg), 1.69 from that at 369 cm⁻¹ (65% O and 34% Ni) and 0.73 from that at 433 cm⁻¹ (79% Mg and 14% Ni). The polar vibrations' mean frequency, weighted by what each adds and taken over inverse squares, is 397 cm⁻¹.", "The lowest optical vibration's kinetic energy is 52% Mg and 42% Ni, and the highest one's 100% O.", "The structure's symmetry forbids piezoelectricity.", "For comparison, the crystal was relaxed again and calculated wholly in PBEsol, with a U of 6.2 eV on Ni. Its volume there is 0.2% larger. Its gap on the k-mesh is then 3.62 eV. That gives a mean electronic permittivity of 4.18 and a static one of 11.1, with the lowest vibration at 237 cm⁻¹. That relaxation, and any run in PBEsol with phonons or Berry phases, count in this record's times, but not in its values."]}, "run_times": {"this_property": ["r²SCAN+U finite-difference Γ-point phonons with their ground state (8 atoms, 128 k-points, spin-polarised): 32 s on 16 vCPUs (Intel Xeon).", "r²SCAN+U single point with Berry-phase polarisation, 5 runs (8 atoms, 8×8×8 k-mesh, spin-polarised): 10 to 38 s each on 4 vCPUs (Intel Xeon), summing to 2.5 min.", "HSE06 single point (8 atoms, 49 k-points, spin-polarised): 7 s on 16 vCPUs (Intel Xeon).", "HSE06 DFPT permittivity and Born charges with their ground state (8 atoms, 49 k-points, further k-points of its own for the field's response, spin-polarised): 77 s on 16 vCPUs (Intel Xeon).", "PBEsol+U single point, 2 runs (8 atoms, spin-polarised): 7 s (128 k-points) and 9 s (675 k-points) on 4 vCPUs (AMD EPYC).", "PBEsol+U relaxation (8 atoms, 128 k-points, spin-polarised, 6 steps): 9 s on 4 vCPUs (AMD EPYC).", "PBEsol+U single point with band energies, 2 runs (8 atoms, 675 k-points, spin-polarised): 8 s (bands at 6 k-points) and 13 s (bands at 89 k-points) on 4 vCPUs (AMD EPYC).", "PBEsol+U DFPT Γ-point phonons, permittivity and Born charges with their ground state (8 atoms, 128 k-points, further k-points of its own for the field's response, spin-polarised): 12 s on 16 vCPUs (AMD EPYC).", "Together these used 47 vCPU-minutes."]}}